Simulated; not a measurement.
{"formula": "MgHf2Rh4Sn", "space_group": "R-3m", "property": "optical response and colour of a metal", "method": {"name": "r²SCAN", "program": "dft", "known_error": "In our tests on 21 metals, its reflectance near 633 nm missed the measured one by 4 percentage points in the median, but by 19 to 28 in copper, TiN and AuAl₂, and in an earlier test by 38 in VN."}, "notes": ["The spectrum is that of independent particles, without local fields or spin–orbit coupling. The free electrons' damping isn't calculated, but taken as 0.1 eV. The transitions between bands are smeared by 0.1 eV, and their lifetimes, which would smooth peaks and dips, are left out.", "A reflectance is a flat surface's at normal incidence, and the colour is that of its mirror reflection in daylight. They and ε are means over polarisations. The film is free-standing and has that mean ε, and the sunlight is AM1.5G. The sphere is far smaller than the wavelength, and a value for a range is a mean over photon energy. The dip is the lowest clear local minimum from 390 to 750 nm, and its place is only rough.", "These are the figures of the magnetic order that is given, and can change much with that order. The plasma energy and colour can be far off if the moments are false.", "The lowest plasmon is taken as the first energy at which ε₁ rises through zero with an ε₂ under 2, or under 5 if that zero is sharp. The strongest peak of energy loss can lie far higher. Over 8 eV ε₁ often grazes zero, so the plasmon can be many eV wide, and another zero could have counted. Its energy hasn't been tested against measurement."], "caution": "The crystal's structure or ground state is in some doubt; see the notes after the results.", "values": {"unscreened_plasma_energy_of_free_electrons_eV": 3.73, "polarisation_of_plasmon_and_onset": "none, as they are those of the mean ε", "lowest_plasmon_eV": 14.48, "interband_onset_eV": null, "reflectance_percent": {"450 nm": 42, "550 nm": 38, "633 nm": 46, "650 nm": 47}, "permittivity_at_633_nm": {"ε1": 2.5, "ε2": 15}, "dip_in_reflectance": {"wavelength_nm": 530, "reflectance_percent": 37}, "interband_ε2": {"0.5 eV": 31, "0.75 eV": 18, "1 eV": 20, "1.25 eV": 27, "1.5 eV": 22, "2 eV": 14, "3 eV": 12, "5 eV": 15}, "colour_CIELAB": {"L*": 70, "a*": 7, "b*": -1, "C*": 7}, "sunlight_absorbed_by_an_opaque_piece_percent": 50, "daylight_through_a_10_nm_film_percent": 35, "width_of_hyperbolic_range_eV": 0.0, "absorption_of_a_small_sphere_in_water_um2_per_um3": {"400 to 700 nm": 14, "700 to 1350 nm": 5.9}, "mean_interband_ε2_from_800_to_2500_nm": 23}, "structure": {"cell": {"a": 4.519, "c": 22.198}, "sites": [["Mg", "3a", 0, 0, 0], ["Hf", "6c", 0, 0, 0.2517], ["Rh", "6c", 0, 0, 0.1238], ["Rh", "6c", 0, 0, 0.3741], ["Sn", "3b", 0, 0, 0.5]], "relaxed_in": "r²SCAN", "starting_structure": "a calculated one from the Alexandria database"}, "ground_state": {"method": "r²SCAN", "program": "dft", "energy_above_hull_meV_per_atom": 22, "magnetic_order": "ferromagnetic", "kind_of_order_is_decided_in_this_method": false}, "notes_on_the_results": {"notes": ["The mean ε₁ first rises through zero at 0.84 eV, but with an ε₂ of 20 that is too damped to count as a plasmon. The lowest zero that is sharp, or has little loss, is the plasmon at 14.48 eV.", "Up to 8 eV, the mean ε₂ of the transitions between bands has local peaks of 29 at 1.3 eV, 15 at 3.6 eV and 15 at 4.8 eV. It is already over 1 at 0.3 eV, the lowest energy that is looked at, so no onset is given. A clear window, in which it stays under 1 just above the plasmon, is looked for only where the plasmon lies under 5 eV.", "At 633 nm, depending on the polarisation, it reflects 47% across c and 45% along c, a contrast of 2 points.", "Between 0.5 and 5 eV, a small sphere of it in water absorbs with its most prominent peak at 2.19 eV, where its cross-section for each volume is 15 μm² per μm³ and ε is 3.3 + 12i for the polarisation that absorbs most. By 5 eV that cross-section has risen further, to 35. The sphere's plasmon needs ε₁ near −3.5 and a small ε₂.", "The remaining notes are on the crystal's structure and ground state.", "The magnetic order is undecided, since the lowest states are too close to rank with confidence. DFT often gives a metal weak moments that the real one lacks, so this one's may not be real.", "The moments vanish in a run with spin–orbit coupling, so the magnetic order that is given may exist only without it."]}, "run_times": {"this_property": ["r²SCAN single point with independent-particle optics (8 atoms, 864 k-points, 144 bands, k·p interpolation between the k-points, spin-polarised): 73 s on 16 vCPUs (AMD EPYC)."]}}